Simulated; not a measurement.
{"formula": "BiTaO4", "space_group": "Pnna", "property": "point defect", "of": {"defect": "O vacancy", "site": ["O", "8e", 0.1435, 0.6959, 0.0058]}, "method": {"name": "r²SCAN supercell at one k-point, searched from several starting structures in PBEsol, corrected for its size, and set against HSE06's band edges", "program": "VASP 6.6.1, with our DFT code for the band edges and the permittivity, and pydefect 0.10.1 for the correction", "known_error": "Seven anion vacancies' levels were 0.6 eV from measured ones on average; formation energies were 0.5 eV off for Schottky and Frenkel pairs, nearly all in halides, and a like calculation of neutral oxygen vacancies was 0.8 eV off."}, "notes": ["Only the nearest neighbours are listed, so longer bonds may be left out. In such a compound of Bi and Ta, HSE06's gap may be too wide as well as too narrow, and the levels' depths err with it. The edges' error also passes into the formation energies of charged states, and of those with a shallow or localised carrier.", "The remaining notes are on the crystal's structure and ground state.", "With spin–orbit coupling a gap in r²SCAN is usually too narrow, so it needn't be nearer the real one than the gap without."], "caution": "Some of these results are doubtful; see the notes after them.", "structure": {"cell": {"a": 5.66, "b": 11.801, "c": 4.985}, "sites": [["Bi", "4c", 0.25, 0, 0.2209], ["Ta", "4d", 0.6361, 0.25, 0.25], ["O", "8e", 0.0849, 0.0977, 0.9123], ["O", "8e", 0.1435, 0.6959, 0.0058]], "relaxed_in": "r²SCAN", "starting_structure": "a measured one from the Crystallography Open Database"}, "values": {"host_band_gap_eV": 4.45, "stable_charges": [2, -2], "further_charges_may_be_stable": true, "transition_levels": [{"charges": "+2/-2", "above_valence_band_eV": 3.52, "below_conduction_band_eV": 0.94}], "formation_energy_with_fermi_level_at_valence_band_top_eV": {"+2": -4.0, "+1": -0.1, "0": 3.37, "-1": 6.89, "-2": 10.07}, "formation_energy_with_fermi_level_in_mid_gap_eV": 0.46, "growth_for_these_energies": {"favours_the_defect": "most", "chemical_potentials_from_elements_at_0_K_eV": {"O": -2.47}, "in_equilibrium_with": ["elemental Bi", "solid BiTa₇O₁₉ from the Materials Project"]}, "opposite_growth": {"chemical_potentials_from_elements_at_0_K_eV": {"O": -1.1}, "in_equilibrium_with": ["O₂ gas at 1000 K and 1 bar"], "adds_to_formation_energy_eV": 1.37}, "capture_of_a_carrier": {"charge_before": -2, "captures": "hole", "zero_phonon_line_eV": 3.17, "relaxation_energy_eV": 0.97, "mean_phonon_energy_meV": 40, "huang_rhys_factor": 23.9, "classical_barrier_to_nonradiative_capture_eV": 1.26, "emission_peak_if_radiative_eV": 2.21, "emission_width_at_300_K_eV": 0.58}}, "ground_state": {"method": "r²SCAN", "program": "our DFT code", "energy_above_hull_meV_per_atom": 0, "magnetic_order": "none"}, "notes_on_the_results": {"notes": ["Charges from +2 to −4 were calculated, in a supercell of 96 atoms whose images lie 11.3 Å apart. There, at one mean-value k-point, away from Γ, VASP relaxed 18 defect structures with PBEsol, and then, with r²SCAN, the best at each charge that the defect held. A relaxation stops, often at its first step in the second functional, once it is predicted to gain under 4 meV more in the first or 8 meV in the second, and that gain is counted. One that runs out of steps may have up to 50 meV left. The size correction (after Kumagai and Oba) uses a static permittivity of 30 to 112 by axis. Of two sites it is on the one that is lowest at a charge of +2, by 0.37 eV in PBEsol. Its other charges were started only there, and on another site its levels may differ.", "Aligned by the mean electrostatic potential, HSE06's valence-band top lies 0.67 eV below r²SCAN's, and its conduction-band bottom 0.28 eV above r²SCAN's, whose gap is 3.50 eV with the supercell's settings. These values leave out spin–orbit coupling, which narrows the ground state's gap by 0.27 eV. Unless it is said below, a deep level stays put while those edges move, so its depth changes by that edge's shift.", "The level (+2/−2) takes more than one electron at once (negative U), and there the charge +1 lies 0.38 eV higher, 0 lies 0.33 eV higher and −1 lies 0.34 eV higher.", "At a charge of +2, its 2 nearest Ta (at first 1.89 to 2.10 Å away) move by 0.2 to 0.5 Å outwards. At a charge of −2, one Bi atom nearby moves 1.2 Å towards the site, and then has 3 O at 2.42 to 2.79 Å. At a charge of −4, one Bi atom nearby moves 1.2 Å towards the site, and then has 3 O at 2.47 to 2.82 Å.", "At a charge of −2 the defect can capture a hole from the valence-band top, which frees 3.17 eV. The atoms then move, by 5.0 amu^½ Å in mass-weighted distance, and give 0.97 eV to phonons, so the emission peaks at 2.21 eV. Of that relaxation, 0.28 eV is the correction for the cell's size, mostly for the ions' polarisation beyond it. The motion and its forces are only those within the cell. By the forces that set off that motion, the phonons' mean energy is 40 meV, and so the Huang–Rhys factor is 24. That makes the band 0.47 eV wide at half its height in the cold, and 0.58 eV at 300 K. The two states' parabolas cross 1.3 eV up, which is the classical barrier to capture without light. Any error in HSE06's gap passes into these energies. This capture is at the level (−1/−2), 3.17 eV above the valence-band top and 1.28 eV below the conduction-band bottom. That isn't among the levels above, since the state at a charge of −1 misses being stable by 0.34 eV where it comes nearest. In that state, with one unpaired electron and 67% of the atoms' spin on two Bi, one Bi atom nearby moves 1.1 Å towards the site, and then has 3 O at 2.33 to 2.74 Å. Stiff modes rule the phonons' mean energy, so the Huang–Rhys factor is a lower bound. The hole is taken from its band's edge, though by this method it first traps itself in this crystal, by 0.42 eV, which would lower the zero-phonon line by as much. In our tests in GaN, this method's emission peaks were 0.15 to 0.9 eV too low.", "At a charge of −4 the defect has more electrons than its kind usually holds. The extra electrons may be trapped on the host's atoms beside it, and no run shows whether they would be lower if trapped far away.", "At a charge of −4, but for the move of the conduction-band bottom to HSE06's, electrons are bound hardly more deeply than in the perfect crystal, if at all, and may lie on the host. So that charge isn't counted. A separate search, for the crystal's neutral vacancies, which our DFT code relaxed from a learned potential's guesses, found this defect lower, with a formation energy at the valence-band top of 1.92 eV at a charge of 0, though perhaps on another site. So a stable charge or a level may be missing or wrong here. Whether a charge more negative than −2 is stable isn't known, since that turns on an energy that this method can't give.", "These numbers aren't settled, and are only for information. With the Fermi level at the valence-band top, the formation energy came out at 14.14 eV at a charge of −3 and 17.85 eV at −4. Counted from the valence-band top, the runs put the level (−2/−4) at 3.89 eV.", "O₂ is taken as no richer than at 1000 K and 1 bar, and all else is at 0 K. With the Fermi level less than 2.00 eV above the valence-band top its energy is below zero, so it would form until it had pushed the Fermi level back.", "The remaining notes are on the crystal's structure and ground state.", "Without spin–orbit coupling, a wide gap in r²SCAN of an oxide of Bi is typically within about 10% of the measured edge of absorption."]}, "run_times": {"this_property": ["Our DFT code, r²SCAN single point (24 atoms, 24 k-points): 12 s on 4 vCPUs (AMD EPYC).", "Our DFT code, HSE06 single point with band energies (24 atoms, 18 k-points, bands at 3 k-points): 68 s on 16 vCPUs (AMD EPYC).", "Our DFT code, r²SCAN single point with band energies (24 atoms, 64 k-points, bands at 4 k-points): 22 s on 4 vCPUs (AMD EPYC).", "Our DFT code, r²SCAN DFPT Γ-point phonons, permittivity and Born charges with their ground state (24 atoms, 24 k-points, further k-points of its own for the field's response): 68 s on 16 vCPUs (AMD EPYC).", "Our DFT code, r²SCAN DFPT Γ-point phonons with their ground state (24 atoms, 120 k-points): 2.3 min on 16 vCPUs (AMD EPYC).", "pydefect, finite-size charge corrections, 30 runs: 2 to 7 s each on 4 vCPUs, summing to 89 s.", "Its runs, timed or not, include those on the perfect crystal, and any on an element, but not those behind its hull of competing phases."]}}